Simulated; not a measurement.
{"material": "amorphous SiO₂/largely crystalline HfO₂ with an oxide layer of 50% Al and 50% La", "family": "dipole layers between amorphous silica and largely crystalline hafnia", "design": {"dopant": "Al", "codopant": "La", "share": 50}, "added_cations_1e14_per_cm2": {"Al": 3.63, "La": 3.63}, "method": "Learned potentials made this structure. NEP89 quenched the two films, and PET-MAD relaxed them, and then, with every mass set to 25 u, melted the middle of the stack at 5000 K, held it at 3200 K for 4.5 ps, cooled it to 1400 K in 9 ps and then to 100 K, and relaxed it. r²SCAN at 500 eV (PAW, Γ point, dipole correction) then relaxed it for up to 12 steps, towards 0.12 eV/Å. Atoms tagged 0 stayed where the potentials put them, and those tagged 2 moved as one body. The undoped stacks' and crystalline oxides' values were calculated beforehand in the DFT code, with the same PAW files. A threshold shift is the vacuum step of a blank, which is the same stack with a layer of HfO₂, less this stack's.", "check_against_measurements": "This method missed its check: for six elements, differences between mean shifts were 0.32 V off, where 0.25 was allowed and predicting no change gives 0.44. That supports a large change's direction, and not its size. The other quantities are unchecked. Measured with Al alone, in other stacks: +40 mV for each 10¹⁴/cm² (Suarez-Segovia et al., IEEE Electron Device Letters), and +0.12 V for 0.56 nm of its oxide (Zheng et al., IEEE Transactions on Electron Devices, 2022).", "limits": "There is no silicon channel, gate metal or fixed charge, and the layer was put at the interface by hand. The potentials have no explicit long-range electrostatics. PET-MAD's energies favour large dipoles more than r²SCAN's do, so it probably exaggerates differences between layers. The slab's free faces can set its gap. The melt's height is fixed by an assumed volume for each oxide, which the added thickness mostly repeats.", "note": "This is one small glass. Its step scatters from glass to glass by 0.6 to 1.2 V, depending on the layer, so only the mean of many is a prediction. A state's shares are as the DFT code divides it among the atoms, and another division would give other shares.", "zero_of_the_shifts": "The blank only adds HfO₂ to HfO₂, which should shift nothing, yet its vacuum step lies 0.26 ± 0.05 V from that of the stack with no layer, for an unknown cause. So the zero of these shifts is unsure by about that much, and those from the blank were mostly more negative than the measured ones.", "threshold_shift_of_all_cells_V": {"mean": -0.405, "standard_error": 0.08, "cells": 128, "mean_from_the_stack_with_no_layer": -0.14}, "r2SCAN": {"vacuum_step_hafnia_less_silica_eV": -3.225, "slab_gap_eV": 1.652, "highest_filled_state_shares": {"O": 0.92, "Si": 0.08, "Hf": 0.0, "La": 0.0, "Al": 0.0}, "lowest_empty_state_shares": {"O": 0.4, "Si": 0.0, "Hf": 0.57, "La": 0.02, "Al": 0.01}, "threshold_shift_V": 1.725, "largest_force_left_eV_per_angstrom": 0.158, "dopants": {"Al": {"effective_coordination_number": 3.98, "oxygen_bond_angstrom": 1.772, "share_of_its_oxygens_on_Si": 0.36, "share_of_its_oxygens_on_Hf": 0.57}, "La": {"effective_coordination_number": 4.59, "oxygen_bond_angstrom": 2.4, "share_of_its_oxygens_on_Si": 0.7, "share_of_its_oxygens_on_Hf": 0.25}}, "Si_O_Si_bridges": 41, "oxygens_on_one_Si": 14, "O_O_bonds": 0}, "structure_from_the_learned_potentials": {"cell_angstrom": [10.5, 10.5, 29.0], "elements": "O Si O O O O Si O O O Si O O O Si O O Si O Si O Si O O O Si O Si Si O Si Si O O O O Si O O O O O Si O O O O O Si Si Si Si O O O O O O O O Si O O Si Si Si O O Si O Si O O Hf O Hf Hf Hf Hf O Hf O Hf Hf O O Hf O Hf O Hf O Hf O O Hf O O O Hf O Hf O O O O O O O O O O Hf O O O O O O O O O O O Hf Hf Hf O Hf O O Hf O O O O Hf O Hf O Hf O O O O La O Al La O O Al O Al O O O O O La O O La Al", "tags": "01010000100110100100010101110100001000111101111011010101101111101001001111221122122112121211222211111221222112212122211112221221111212111222212111111111111111111111", "positions_angstrom": [[2.121, 7.28, 5.258], [6.846, 9.102, 9.805], [10.264, 1.556, 7.993], [0.102, 5.232, 13.975], [2.691, 8.242, 7.748], [8.355, 8.876, 6.813], [4.831, 10.38, 6.142], [0.05, 10.174, 6.032], [7.764, 2.662, 10.566], [6.27, 8.581, 8.38], [0.687, 0.964, 6.769], [1.929, 7.381, 12.548], [1.373, 2.53, 10.015], [10.127, 7.461, 5.629], [1.982, 6.542, 11.143], [0.096, 8.623, 8.045], [5.405, 4.219, 6.408], [4.889, 5.535, 10.218], [1.073, 3.748, 7.598], [0.381, 2.865, 8.752], [3.674, 9.359, 5.563], [8.073, 3.723, 9.264], [3.021, 3.514, 5.735], [9.677, 0.986, 10.944], [0.8, 4.905, 5.274], [1.334, 4.872, 14.99], [5.052, 0.021, 13.421], [4.658, 9.759, 14.831], [0.868, 6.426, 5.842], [7.429, 0.511, 12.176], [1.425, 3.586, 6.023], [3.498, 0.993, 8.364], [4.831, 1.484, 5.668], [4.603, 10.494, 7.734], [5.711, 9.436, 10.966], [6.742, 6.724, 6.651], [9.913, 8.779, 6.583], [4.023, 2.496, 7.966], [3.267, 0.783, 9.931], [5.31, 1.554, 11.354], [4.401, 0.512, 15.937], [7.491, 3.333, 7.907], [6.857, 8.356, 6.895], [3.448, 6.162, 10.545], [1.08, 5.23, 11.298], [9.74, 3.721, 9.477], [5.931, 6.465, 11.049], [1.055, 6.288, 7.46], [4.748, 2.919, 12.045], [7.539, 6.432, 10.899], [1.317, 7.613, 8.35], [10.471, 0.618, 12.305], [0.813, 2.128, 5.62], [0.495, 4.87, 16.458], [2.126, 0.716, 7.512], [5.917, 8.86, 15.203], [3.114, 2.574, 12.039], [6.137, 9.443, 5.899], [1.578, 0.556, 11.887], [1.338, 7.459, 9.947], [5.824, 0.183, 12.01], [7.88, 5.232, 9.883], [4.986, 4.074, 10.937], [5.452, 5.758, 7.021], [8.073, 1.078, 10.757], [3.242, 7.932, 6.23], [4.287, 6.706, 6.414], [7.606, 0.04, 9.604], [4.372, 2.923, 6.423], [5.309, 5.519, 8.628], [2.349, 1.637, 10.942], [7.882, 7.971, 10.407], [10.466, 1.916, 13.294], [7.465, 5.567, 18.194], [2.564, 3.428, 21.721], [4.315, 4.842, 22.207], [4.247, 5.852, 18.549], [9.588, 3.288, 19.659], [4.314, 10.089, 22.22], [6.069, 5.954, 21.926], [6.184, 8.405, 19.532], [9.563, 3.424, 21.725], [0.814, 4.839, 22.207], [2.602, 8.434, 19.636], [0.756, 8.025, 15.059], [2.564, 0.702, 21.924], [9.668, 8.479, 19.565], [4.313, 8.715, 23.692], [0.902, 0.564, 18.267], [7.811, 3.466, 23.679], [4.178, 0.613, 18.207], [7.578, 4.584, 19.976], [9.565, 2.173, 23.309], [2.564, 8.676, 21.737], [4.311, 3.47, 23.678], [0.816, 10.087, 22.22], [0.852, 9.831, 20.022], [0.854, 7.26, 19.957], [9.609, 2.366, 17.706], [0.959, 5.951, 18.347], [6.552, 9.551, 17.838], [7.816, 4.84, 22.21], [0.814, 6.274, 23.738], [7.771, 9.816, 20.061], [4.315, 1.031, 23.737], [6.062, 3.429, 21.723], [6.062, 8.677, 21.737], [0.834, 4.57, 20.044], [7.857, 2.096, 19.748], [0.815, 1.03, 23.738], [0.817, 3.468, 23.677], [5.972, 1.721, 18.012], [2.565, 7.421, 23.316], [4.373, 7.297, 19.957], [7.82, 6.273, 23.74], [9.564, 0.696, 21.929], [6.067, 0.702, 21.926], [2.562, 9.816, 18.154], [2.516, 5.972, 14.985], [3.282, 8.982, 14.601], [4.204, 1.997, 19.785], [9.566, 5.952, 21.922], [9.563, 8.673, 21.735], [4.315, 6.275, 23.736], [5.952, 3.094, 19.639], [7.813, 10.087, 22.222], [6.065, 2.178, 23.307], [9.531, 10.052, 18.19], [2.5, 3.174, 19.587], [10.381, 7.674, 17.714], [2.607, 4.6, 18.185], [2.566, 2.178, 23.306], [4.316, 4.536, 20.119], [2.563, 5.954, 21.922], [0.729, 2.053, 19.737], [5.937, 6.91, 17.982], [7.832, 0.671, 18.308], [7.815, 1.028, 23.742], [9.566, 7.42, 23.316], [0.815, 8.715, 23.692], [6.066, 7.423, 23.318], [4.502, 9.823, 19.838], [7.81, 8.714, 23.693], [8.004, 7.274, 19.368], [5.313, 3.078, 13.558], [9.608, 7.65, 13.507], [8.401, 6.099, 12.226], [7.243, 9.452, 16.113], [6.186, 2.516, 15.622], [7.563, 0.73, 16.179], [7.889, 4.346, 16.438], [9.54, 3.936, 16.829], [8.712, 8.632, 15.683], [10.362, 8.852, 16.33], [2.667, 7.084, 18.073], [2.542, 1.826, 17.893], [0.672, 0.01, 16.3], [1.892, 3.35, 14.911], [9.5, 4.941, 18.373], [1.875, 1.207, 14.645], [10.116, 9.754, 13.006], [5.756, 4.37, 18.03], [9.947, 4.065, 12.042], [2.271, 7.569, 14.284]]}, "structure_after_r2SCAN": {"cell_angstrom": [10.5, 10.5, 29.0], "elements": "O Si O O O O Si O O O Si O O O Si O O Si O Si O Si O O O Si O Si Si O Si Si O O O O Si O O O O O Si O O O O O Si Si Si Si O O O O O O O O Si O O Si Si Si O O Si O Si O O Hf O Hf Hf Hf Hf O Hf O Hf Hf O O Hf O Hf O Hf O Hf O O Hf O O O Hf O Hf O O O O O O O O O O Hf O O O O O O O O O O O Hf Hf Hf O Hf O O Hf O O O O Hf O Hf O Hf O O O O La O Al La O O Al O Al O O O O O La O O La Al", "tags": "01010000100110100100010101110100001000111101111011010101101111101001001111221122122112121211222211111221222112212122211112221221111212111222212111111111111111111111", "positions_angstrom": [[2.121, 7.28, 5.258], [6.918, 9.145, 9.753], [10.264, 1.556, 7.993], [0.285, 5.287, 13.778], [2.691, 8.242, 7.748], [8.355, 8.876, 6.813], [4.831, 10.38, 6.142], [0.05, 10.174, 6.032], [7.624, 2.825, 10.289], [6.27, 8.581, 8.38], [0.687, 0.964, 6.769], [1.962, 7.494, 12.427], [1.349, 2.517, 10.034], [10.127, 7.461, 5.629], [2.146, 6.612, 11.069], [0.096, 8.623, 8.045], [5.405, 4.219, 6.408], [4.926, 5.628, 10.198], [1.073, 3.748, 7.598], [0.381, 2.865, 8.752], [3.674, 9.359, 5.563], [8.134, 3.825, 8.996], [3.021, 3.514, 5.735], [9.581, 1.357, 11.021], [0.8, 4.905, 5.274], [1.587, 4.936, 14.697], [4.826, 0.16, 13.108], [4.796, 9.85, 14.537], [0.868, 6.426, 5.842], [7.293, 0.786, 12.071], [1.425, 3.586, 6.023], [3.498, 0.993, 8.364], [4.831, 1.484, 5.668], [4.603, 10.494, 7.734], [5.752, 9.49, 10.868], [6.742, 6.724, 6.651], [9.913, 8.779, 6.583], [4.023, 2.496, 7.966], [3.19, 0.668, 9.904], [5.238, 1.662, 11.039], [4.647, 0.586, 15.656], [7.786, 3.347, 7.596], [6.857, 8.356, 6.895], [3.662, 6.575, 10.499], [1.534, 5.15, 11.258], [9.776, 3.781, 9.464], [6.142, 6.26, 11.072], [1.055, 6.288, 7.46], [4.64, 2.936, 11.864], [7.702, 6.381, 10.656], [1.317, 7.613, 8.35], [10.322, 0.676, 12.304], [0.813, 2.128, 5.62], [0.788, 4.85, 16.17], [2.126, 0.716, 7.512], [6.157, 9.053, 14.683], [3.057, 2.384, 12.025], [6.137, 9.443, 5.899], [1.416, 0.472, 11.823], [1.293, 7.412, 9.935], [5.745, 0.323, 11.781], [7.918, 5.4, 9.412], [4.633, 4.174, 10.861], [5.452, 5.758, 7.021], [7.996, 1.29, 10.644], [3.242, 7.932, 6.23], [4.287, 6.706, 6.414], [7.699, 0.082, 9.589], [4.372, 2.923, 6.423], [5.309, 5.519, 8.628], [2.263, 1.505, 10.894], [7.923, 7.992, 10.357], [10.51, 1.884, 13.374], [7.711, 5.707, 17.739], [2.822, 3.518, 21.286], [4.572, 4.933, 21.772], [4.505, 5.958, 18.113], [9.803, 3.388, 19.222], [4.571, 10.18, 21.785], [6.326, 6.045, 21.491], [6.433, 8.518, 19.096], [9.82, 3.515, 21.29], [1.071, 4.93, 21.772], [2.847, 8.499, 19.222], [0.868, 8.13, 14.78], [2.821, 0.793, 21.489], [9.906, 8.558, 19.15], [4.57, 8.806, 23.257], [1.21, 0.61, 17.855], [8.068, 3.557, 23.244], [4.48, 0.694, 17.822], [7.818, 4.692, 19.536], [9.822, 2.264, 22.874], [2.821, 8.767, 21.302], [4.568, 3.561, 23.242], [1.073, 10.178, 21.785], [1.101, 9.914, 19.604], [1.103, 7.342, 19.576], [9.673, 2.481, 17.282], [1.207, 6.028, 17.953], [6.718, 9.708, 17.422], [8.073, 4.93, 21.775], [1.071, 6.365, 23.302], [8.03, 9.912, 19.63], [4.572, 1.122, 23.302], [6.319, 3.52, 21.288], [6.319, 8.768, 21.302], [1.084, 4.656, 19.618], [8.104, 2.181, 19.381], [1.072, 1.12, 23.303], [1.074, 3.559, 23.242], [6.25, 1.852, 17.624], [2.822, 7.512, 22.881], [4.626, 7.394, 19.529], [8.077, 6.364, 23.305], [9.821, 0.787, 21.494], [6.324, 0.793, 21.491], [2.861, 9.889, 17.761], [2.724, 6.072, 14.77], [3.461, 8.993, 14.522], [4.467, 2.111, 19.372], [9.823, 6.043, 21.487], [9.82, 8.764, 21.3], [4.572, 6.366, 23.301], [6.216, 3.214, 19.211], [8.07, 10.178, 21.787], [6.322, 2.268, 22.872], [9.779, 10.112, 17.752], [2.751, 3.254, 19.142], [10.607, 7.738, 17.355], [2.889, 4.682, 17.771], [2.822, 2.269, 22.871], [4.591, 4.65, 19.689], [2.82, 6.045, 21.486], [0.945, 2.16, 19.241], [6.18, 7.046, 17.55], [8.106, 0.803, 17.879], [8.072, 1.119, 23.307], [9.823, 7.511, 22.881], [1.072, 8.806, 23.257], [6.324, 7.514, 22.883], [4.765, 9.926, 19.469], [8.067, 8.805, 23.258], [8.232, 7.375, 18.966], [5.317, 3.094, 13.325], [9.764, 7.613, 13.202], [8.71, 5.944, 11.851], [7.429, 9.589, 15.686], [6.475, 2.699, 15.242], [7.806, 0.84, 15.776], [8.145, 4.544, 15.961], [9.751, 4.046, 16.411], [8.847, 8.655, 15.418], [10.482, 8.985, 16.02], [2.899, 7.166, 17.672], [2.815, 1.895, 17.484], [0.906, 0.092, 15.936], [2.187, 3.459, 14.521], [9.718, 5.046, 17.962], [2.182, 1.304, 14.309], [9.738, 9.791, 12.737], [6.023, 4.488, 17.577], [10.273, 4.013, 11.865], [2.405, 7.668, 14.12]]}, "run_times": ["melt and quench of 2 cells with the learned potential PET-MAD, 64 runs (164 atoms): 2,289 to 4,539 s each on 4 vCPUs (AMD EPYC, Intel Xeon).", "r²SCAN relaxation, 128 runs (164 atoms): 127 to 995 s each on 16 vCPUs (AMD EPYC, Intel Xeon).", "HSE06 single point, 4 runs (164 atoms): 463 to 758 s each on 16 vCPUs (AMD EPYC)."]}